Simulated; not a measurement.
{"material": "amorphous Al₀.₆Ca₀.₄O₁.₃ on Ge", "family": "amorphous insulators on silicon, germanium and other cubic channels", "design": {"channel": "Ge", "host": "Al", "guest": "Ca", "share": 0.4, "nitrogen": 0}, "what": "one periodic stack of amorphous Al₀.₆Ca₀.₄O₁.₃ and Ge(001), with two interfaces", "formula": "Al38Ca25Ge88O98", "method": "A stack is periodic, with two abrupt interfaces on Ge(001), and has no native oxide, interlayer, hydrogen or fixed charge. The insulator has just enough extra anions to take the electrons of the faces' cut bonds. The insulator was melted and quenched between the faces by the learned potential PET-MAD, with every mass set to 25 u, under restraints that keep the channel whole, its back bonds free of anions, the anions apart and the film unpolarised. Then r²SCAN relaxed it for up to about eight steps at one k-point, with the channel's inner planes held, and lined up the two sides by the potentials at their atoms. The insulator's edges are medians over 6 cells of the glass alone, which PET-MAD quenched and r²SCAN relaxed. They are from PBE0 with 1/ε∞ of exact exchange, in one snapshot of PET-MAD's zero-point and 300 K vibrations. The channel's edges are HSE06's at r²SCAN's lattice, with the valence edge raised as spin–orbit coupling raises r²SCAN's. The code is our DFT code, but for the channel's lattice and spin–orbit shift and the glass's ε∞, which are VASP's.", "check_against_measurements": {"summary": "This method failed its check, against internal photoemission from one group on 12 channels and photoemission from seven groups on silicon. Between channels, a change in the insulator's conduction edge over the channel's valence edge was 0.68 eV off (root mean square), where 0.5 was allowed and predicting no change gives 0.70. A change of insulator was 0.69 eV off for electrons, against 0.64, and 0.87 for holes, against 0.92. Without silica, both were about twice as far off as predicting no change. Against internal photoemission, the conduction edges of insulators other than silica lay 0.5 eV too low on silicon, on average, and 0.5 eV too high on germanium. Barriers for holes were 0.7 eV too high on average, and Al₂O₃'s and HfO₂'s on silicon 0.9 to 2.3 eV too high. Nine of the alloy channels weren't compared, SiGe among them. The channel's gap, which the barrier for electrons subtracts, is unchecked, as are the density, the permittivity and the bonds.", "properties": {}}, "caveats": ["The potential feels no long-range field, and it sets where the ions near the interface end up, and so the interface's dipole. Melting eight pairs again in r²SCAN moved their mean barriers by up to 0.7 eV, and the standard errors leave that out.", "A stack has a gap if r²SCAN gives it over 0.3 eV at its one k-point. The others are averaged in, and the mean is unsound if they are the majority.", "By our own rule, a cell is partly crystallised if its cations' strongest Bragg peak is over half a perfect crystal's. Glassy ones have 0.15 to 0.4 of it, and some lie between.", "The hybrid's gaps of these glasses can miss those of real films by about 2 eV either way. Silica's is 9.9 eV against a measured 8.9 (Afanas'ev and Stesmans, 2000)."], "against_photoemission": "This very pair wasn't compared. In the check's Al₂O₃ on Ge, the insulator's conduction edge over the channel's valence edge is 0.58 eV above one group's measured value, and the barrier for holes is 0.48 eV above what follows from that group's gap of the insulator. This design may miss by another amount.", "this_stack": {"electron_barrier_ev": 3.434, "hole_barrier_ev": 2.465, "r2scan_gap_at_one_k_point_ev": 0.471}, "mean_of_all_stacks": {"electron_barrier_ev": 3.037, "hole_barrier_ev": 2.862, "percent_with_a_gap": 80.0}, "partly_crystallised": false, "strongest_bragg_peak_of_the_cations": 0.143, "mean_atom_of_the_channel_faces": {"bonds_to_insulator_anions": 1.938, "bonds_to_insulator_cations": 0.0, "bonds_along_the_face": 0.0, "share_with_under_four_bonds": 0.062}, "largest_force_left_ev_angstrom": 0.057, "quench_ps": 13.8, "structure_from_learned_potential": {"lattice_angstrom": [[11.361, 0.0, 0.0], [0.0, 11.361, 0.0], [0.0, 0.0, 34.145]], "sites_fractional": [["Ge", 0.0307, 0.0231, 0.4163], ["Ge", 0.2588, 0.2333, 0.4291], ["Ge", 0.9986, 0.4903, 0.4144], ["Ge", 0.2775, 0.7837, 0.4093], ["Ge", 0.4954, 0.9846, 0.4186], ["Ge", 0.7814, 0.2881, 0.4269], ["Ge", 0.5299, 0.5094, 0.4156], ["Ge", 0.7301, 0.7238, 0.415], ["Ge", 0.1429, 0.3688, 0.3799], ["Ge", 0.3844, 0.1285, 0.3783], ["Ge", 0.133, 0.8891, 0.3706], ["Ge", 0.3876, 0.6261, 0.3758], ["Ge", 0.6435, 0.376, 0.3752], ["Ge", 0.8785, 0.1374, 0.3811], ["Ge", 0.6273, 0.8731, 0.3754], ["Ge", 0.8813, 0.6267, 0.3733], ["Ge", 0.0054, 0.253, 0.3358], ["Ge", 0.2596, 0.0124, 0.332], ["Ge", 0.0042, 0.7555, 0.3331], ["Ge", 0.2549, 0.5021, 0.3356], ["Ge", 0.5068, 0.2542, 0.3354], ["Ge", 0.7554, 0.0059, 0.3365], ["Ge", 0.503, 0.7523, 0.3326], ["Ge", 0.7567, 0.5028, 0.332], ["Ge", 0.125, 0.125, 0.2911], ["Ge", 0.375, 0.375, 0.2911], ["Ge", 0.125, 0.625, 0.2911], ["Ge", 0.375, 0.875, 0.2911], ["Ge", 0.625, 0.125, 0.2911], ["Ge", 0.875, 0.375, 0.2911], ["Ge", 0.625, 0.625, 0.2911], ["Ge", 0.875, 0.875, 0.2911], ["Ge", 0.0, 0.0, 0.2495], ["Ge", 0.25, 0.25, 0.2495], ["Ge", 0.0, 0.5, 0.2495], ["Ge", 0.25, 0.75, 0.2495], ["Ge", 0.5, 0.0, 0.2495], ["Ge", 0.75, 0.25, 0.2495], ["Ge", 0.5, 0.5, 0.2495], ["Ge", 0.75, 0.75, 0.2495], ["Ge", 0.125, 0.375, 0.208], ["Ge", 0.375, 0.125, 0.208], ["Ge", 0.125, 0.875, 0.208], ["Ge", 0.375, 0.625, 0.208], ["Ge", 0.625, 0.375, 0.208], ["Ge", 0.875, 0.125, 0.208], ["Ge", 0.625, 0.875, 0.208], ["Ge", 0.875, 0.625, 0.208], ["Ge", 0.0, 0.25, 0.1664], ["Ge", 0.25, 0.0, 0.1664], ["Ge", 0.0, 0.75, 0.1664], ["Ge", 0.25, 0.5, 0.1664], ["Ge", 0.5, 0.25, 0.1664], ["Ge", 0.75, 0.0, 0.1664], ["Ge", 0.5, 0.75, 0.1664], ["Ge", 0.75, 0.5, 0.1664], ["Ge", 0.125, 0.125, 0.1248], ["Ge", 0.375, 0.375, 0.1248], ["Ge", 0.125, 0.625, 0.1248], ["Ge", 0.375, 0.875, 0.1248], ["Ge", 0.625, 0.125, 0.1248], ["Ge", 0.875, 0.375, 0.1248], ["Ge", 0.625, 0.625, 0.1248], ["Ge", 0.875, 0.875, 0.1248], ["Ge", 0.9962, 0.0073, 0.0812], ["Ge", 0.2465, 0.2493, 0.0787], ["Ge", 0.9998, 0.4968, 0.0785], ["Ge", 0.2455, 0.7505, 0.0842], ["Ge", 0.4975, 0.0073, 0.0846], ["Ge", 0.7512, 0.2524, 0.082], ["Ge", 0.49, 0.5091, 0.0862], ["Ge", 0.7551, 0.7461, 0.0847], ["Ge", 0.117, 0.3665, 0.0321], ["Ge", 0.3836, 0.1252, 0.0382], ["Ge", 0.1332, 0.8832, 0.0432], ["Ge", 0.3606, 0.6196, 0.0426], ["Ge", 0.6255, 0.3975, 0.0481], ["Ge", 0.8638, 0.1217, 0.0364], ["Ge", 0.6315, 0.8814, 0.0495], ["Ge", 0.8726, 0.6307, 0.0378], ["Ge", 0.969, 0.2488, 0.9879], ["Ge", 0.2901, 0.9632, 0.999], ["Ge", 0.0237, 0.7465, 0.0023], ["Ge", 0.2751, 0.4753, 0.9938], ["Ge", 0.4998, 0.2855, 0.0058], ["Ge", 0.7567, 0.962, 0.9976], ["Ge", 0.4936, 0.7626, 0.0143], ["Ge", 0.6939, 0.5544, 0.0022], ["O", 0.7348, 0.2599, 0.4748], ["O", 0.4338, 0.8108, 0.8453], ["O", 0.1958, 0.9509, 0.8737], ["Al", 0.1493, 0.3229, 0.8097], ["Ca", 0.0508, 0.9934, 0.9258], ["O", 0.8573, 0.0002, 0.8855], ["O", 0.9804, 0.6293, 0.7031], ["O", 0.164, 0.7957, 0.6781], ["Al", 0.2173, 0.6339, 0.5686], ["O", 0.0261, 0.8239, 0.7598], ["Al", 0.5121, 0.6735, 0.8425], ["Ca", 0.7629, 0.0162, 0.6784], ["O", 0.9846, 0.7386, 0.5022], ["O", 0.4995, 0.9723, 0.7749], ["Ca", 0.6896, 0.3233, 0.8384], ["O", 0.9705, 0.9054, 0.5826], ["Al", 0.4873, 0.1464, 0.8587], ["Ca", 0.3316, 0.8161, 0.5007], ["O", 0.0005, 0.8201, 0.8828], ["Al", 0.731, 0.3408, 0.9392], ["O", 0.4802, 0.8546, 0.5448], ["O", 0.4698, 0.3042, 0.8488], ["O", 0.7422, 0.3127, 0.7418], ["Al", 0.8611, 0.3221, 0.6352], ["O", 0.9898, 0.3285, 0.6034], ["O", 0.8401, 0.8398, 0.8171], ["O", 0.2518, 0.9146, 0.7937], ["O", 0.3065, 0.225, 0.4797], ["Ca", 0.9991, 0.784, 0.6358], ["Ca", 0.2072, 0.9794, 0.6713], ["O", 0.1474, 0.5064, 0.5844], ["O", 0.4109, 0.3879, 0.5398], ["O", 0.9942, 0.9633, 0.462], ["O", 0.7964, 0.6759, 0.912], ["O", 0.5165, 0.4486, 0.615], ["Ca", 0.4477, 0.1519, 0.7514], ["Al", 0.4045, 0.9249, 0.8109], ["Al", 0.9369, 0.7196, 0.9166], ["O", 0.8795, 0.4102, 0.4381], ["Al", 0.1297, 0.6715, 0.706], ["Ca", 0.5353, 0.2483, 0.4771], ["O", 0.4276, 0.5434, 0.8316], ["Ca", 0.6826, 0.9101, 0.7797], ["Al", 0.6819, 0.2562, 0.6981], ["O", 0.973, 0.8107, 0.9583], ["Al", 0.4628, 0.4969, 0.5694], ["O", 0.9139, 0.4717, 0.5386], ["O", 0.4715, 0.4106, 0.4479], ["O", 0.2022, 0.5599, 0.6811], ["O", 0.6734, 0.4598, 0.7979], ["O", 0.5939, 0.6695, 0.9885], ["O", 0.3847, 0.8778, 0.4355], ["O", 0.18, 0.2154, 0.6389], ["O", 0.6385, 0.0154, 0.9696], ["Ca", 0.6286, 0.9997, 0.5228], ["O", 0.0454, 0.5533, 0.4586], ["Al", 0.7737, 0.1182, 0.8712], ["O", 0.6783, 0.4878, 0.9559], ["O", 0.7671, 0.6322, 0.6647], ["O", 0.7488, 0.4218, 0.8934], ["Ca", 0.9045, 0.4422, 0.7434], ["O", 0.4858, 0.1015, 0.9087], ["Ca", 0.035, 0.5543, 0.8395], ["O", 0.1653, 0.17, 0.8106], ["O", 0.404, 0.8565, 0.9835], ["Ca", 0.8521, 0.2824, 0.5449], ["O", 0.0355, 0.6002, 0.909], ["Ca", 0.3688, 0.0202, 0.5778], ["Al", 0.1106, 0.6716, 0.4836], ["Ca", 0.8559, 0.5766, 0.4902], ["O", 0.434, 0.1581, 0.6271], ["O", 0.1365, 0.1285, 0.4366], ["Al", 0.1251, 0.16, 0.5925], ["Al", 0.185, 0.0277, 0.8272], ["O", 0.5765, 0.5952, 0.5526], ["O", 0.7974, 0.7732, 0.4581], ["O", 0.2187, 0.6553, 0.5187], ["Al", 0.5633, 0.8577, 0.6486], ["O", 0.9111, 0.4114, 0.6747], ["Al", 0.6277, 0.4256, 0.7463], ["Al", 0.7158, 0.6017, 0.7899], ["O", 0.3772, 0.0573, 0.838], ["O", 0.6427, 0.8316, 0.6917], ["O", 0.5859, 0.1318, 0.7013], ["Ca", 0.1355, 0.0923, 0.5042], ["Al", 0.8862, 0.0161, 0.5591], ["Al", 0.6058, 0.1283, 0.938], ["O", 0.6283, 0.7086, 0.8103], ["Ca", 0.622, 0.2057, 0.6025], ["O", 0.8244, 0.9409, 0.5185], ["O", 0.6854, 0.5807, 0.7384], ["O", 0.0254, 0.3477, 0.7793], ["O", 0.5607, 0.6082, 0.889], ["Al", 0.9024, 0.5619, 0.6652], ["O", 0.7793, 0.2112, 0.6605], ["Al", 0.9953, 0.4795, 0.5811], ["Ca", 0.6949, 0.5553, 0.6069], ["O", 0.7559, 0.3619, 0.5998], ["Al", 0.1253, 0.8979, 0.5736], ["O", 0.9401, 0.582, 0.6161], ["O", 0.1074, 0.3843, 0.8558], ["Al", 0.3543, 0.2507, 0.5325], ["Ca", 0.9714, 0.311, 0.8935], ["Al", 0.3244, 0.2216, 0.6573], ["Al", 0.9019, 0.857, 0.485], ["Al", 0.1675, 0.7874, 0.7817], ["Ca", 0.3187, 0.5026, 0.7318], ["Al", 0.5044, 0.7229, 0.5702], ["O", 0.348, 0.1133, 0.6946], ["O", 0.2107, 0.9354, 0.5322], ["O", 0.0298, 0.994, 0.8232], ["O", 0.8649, 0.3452, 0.9662], ["O", 0.5976, 0.2635, 0.9651], ["Al", 0.9031, 0.7503, 0.782], ["Ca", 0.1507, 0.4142, 0.6447], ["Al", 0.1668, 0.629, 0.9345], ["O", 0.6378, 0.6115, 0.4373], ["Ca", 0.4137, 0.4724, 0.8946], ["O", 0.1332, 0.7231, 0.8269], ["Al", 0.1536, 0.8014, 0.8702], ["O", 0.3715, 0.629, 0.5812], ["Ca", 0.3685, 0.9191, 0.9062], ["O", 0.2094, 0.6743, 0.7507], ["O", 0.5542, 0.0469, 0.4605], ["O", 0.4785, 0.1521, 0.5377], ["Al", 0.4792, 0.4498, 0.665], ["O", 0.0276, 0.1837, 0.946], ["O", 0.2326, 0.9945, 0.954], ["O", 0.8122, 0.7821, 0.7404], ["O", 0.1751, 0.0108, 0.6062], ["O", 0.4151, 0.9109, 0.6572], ["O", 0.1682, 0.7612, 0.5934], ["O", 0.4492, 0.5825, 0.6877], ["O", 0.9434, 0.924, 0.6794], ["O", 0.2346, 0.1914, 0.5568], ["O", 0.3943, 0.3752, 0.9823], ["Ca", 0.953, 0.1544, 0.7895], ["O", 0.7606, 0.1071, 0.5668], ["Al", 0.4832, 0.0604, 0.6659], ["O", 0.2664, 0.5125, 0.943], ["O", 0.5642, 0.7424, 0.6162], ["O", 0.6377, 0.1194, 0.845], ["Al", 0.9217, 0.901, 0.7284], ["O", 0.8767, 0.6041, 0.7946], ["O", 0.5973, 0.3857, 0.6919], ["Al", 0.6967, 0.5661, 0.9083], ["O", 0.1972, 0.7547, 0.4515], ["O", 0.2362, 0.7398, 0.9081], ["Al", 0.9258, 0.9162, 0.8495], ["O", 0.7301, 0.1939, 0.9151], ["O", 0.8619, 0.2197, 0.8462], ["O", 0.6089, 0.0026, 0.6358], ["Ca", 0.3342, 0.7019, 0.6526], ["Al", 0.4208, 0.4034, 0.809], ["O", 0.2767, 0.3901, 0.7919], ["O", 0.8445, 0.0206, 0.7476], ["O", 0.489, 0.3696, 0.7635], ["O", 0.1339, 0.649, 0.9853], ["O", 0.0046, 0.1263, 0.5559], ["Al", 0.7145, 0.7025, 0.7062], ["O", 0.3478, 0.3643, 0.6726]]}, "structure_after_r2scan": {"lattice_angstrom": [[11.361, 0.0, 0.0], [0.0, 11.361, 0.0], [0.0, 0.0, 34.145]], "sites_fractional": [["Ge", 0.0244, 0.0145, 0.4134], ["Ge", 0.252, 0.2204, 0.4264], ["Ge", 0.9915, 0.4817, 0.4118], ["Ge", 0.2713, 0.7768, 0.4073], ["Ge", 0.4898, 0.9761, 0.4171], ["Ge", 0.7732, 0.2804, 0.4225], ["Ge", 0.525, 0.5018, 0.4128], ["Ge", 0.7258, 0.7161, 0.4124], ["Ge", 0.1401, 0.3634, 0.3794], ["Ge", 0.383, 0.1223, 0.3773], ["Ge", 0.1305, 0.8842, 0.369], ["Ge", 0.3828, 0.6214, 0.3751], ["Ge", 0.6383, 0.3723, 0.3726], ["Ge", 0.8753, 0.1311, 0.3793], ["Ge", 0.6238, 0.8677, 0.3744], ["Ge", 0.8794, 0.6221, 0.3721], ["Ge", 0.0032, 0.2493, 0.3349], ["Ge", 0.2571, 0.0096, 0.3311], ["Ge", 0.0013, 0.7521, 0.3319], ["Ge", 0.2514, 0.4985, 0.3346], ["Ge", 0.5031, 0.2507, 0.3338], ["Ge", 0.7517, 0.0018, 0.3352], ["Ge", 0.4991, 0.7484, 0.3318], ["Ge", 0.7541, 0.5001, 0.3307], ["Ge", 0.125, 0.125, 0.2911], ["Ge", 0.375, 0.375, 0.2911], ["Ge", 0.125, 0.625, 0.2911], ["Ge", 0.375, 0.875, 0.2911], ["Ge", 0.625, 0.125, 0.2911], ["Ge", 0.875, 0.375, 0.2911], ["Ge", 0.625, 0.625, 0.2911], ["Ge", 0.875, 0.875, 0.2911], ["Ge", 0.0, 0.0, 0.2495], ["Ge", 0.25, 0.25, 0.2495], ["Ge", 0.0, 0.5, 0.2495], ["Ge", 0.25, 0.75, 0.2495], ["Ge", 0.5, 0.0, 0.2495], ["Ge", 0.75, 0.25, 0.2495], ["Ge", 0.5, 0.5, 0.2495], ["Ge", 0.75, 0.75, 0.2495], ["Ge", 0.125, 0.375, 0.208], ["Ge", 0.375, 0.125, 0.208], ["Ge", 0.125, 0.875, 0.208], ["Ge", 0.375, 0.625, 0.208], ["Ge", 0.625, 0.375, 0.208], ["Ge", 0.875, 0.125, 0.208], ["Ge", 0.625, 0.875, 0.208], ["Ge", 0.875, 0.625, 0.208], ["Ge", 0.0, 0.25, 0.1664], ["Ge", 0.25, 0.0, 0.1664], ["Ge", 0.0, 0.75, 0.1664], ["Ge", 0.25, 0.5, 0.1664], ["Ge", 0.5, 0.25, 0.1664], ["Ge", 0.75, 0.0, 0.1664], ["Ge", 0.5, 0.75, 0.1664], ["Ge", 0.75, 0.5, 0.1664], ["Ge", 0.125, 0.125, 0.1248], ["Ge", 0.375, 0.375, 0.1248], ["Ge", 0.125, 0.625, 0.1248], ["Ge", 0.375, 0.875, 0.1248], ["Ge", 0.625, 0.125, 0.1248], ["Ge", 0.875, 0.375, 0.1248], ["Ge", 0.625, 0.625, 0.1248], ["Ge", 0.875, 0.875, 0.1248], ["Ge", 0.9995, 0.003, 0.0818], ["Ge", 0.2447, 0.2473, 0.0782], ["Ge", 0.9978, 0.4956, 0.0784], ["Ge", 0.2449, 0.7491, 0.0836], ["Ge", 0.4937, 0.0108, 0.0848], ["Ge", 0.7475, 0.2543, 0.0824], ["Ge", 0.4902, 0.5079, 0.0858], ["Ge", 0.7567, 0.7433, 0.0851], ["Ge", 0.1121, 0.3636, 0.0312], ["Ge", 0.3778, 0.1211, 0.0358], ["Ge", 0.1303, 0.8785, 0.0415], ["Ge", 0.3564, 0.6142, 0.0415], ["Ge", 0.6218, 0.3952, 0.0462], ["Ge", 0.8716, 0.127, 0.0379], ["Ge", 0.6144, 0.865, 0.0525], ["Ge", 0.8681, 0.6259, 0.0368], ["Ge", 0.9649, 0.2475, 0.9856], ["Ge", 0.284, 0.9577, 0.996], ["Ge", 0.0161, 0.7427, 0.0015], ["Ge", 0.2675, 0.4713, 0.9929], ["Ge", 0.4922, 0.2849, 0.0051], ["Ge", 0.7196, 0.9945, 0.0111], ["Ge", 0.4852, 0.7546, 0.0112], ["Ge", 0.6887, 0.5513, 0.0004], ["O", 0.7249, 0.2508, 0.4697], ["O", 0.4104, 0.7932, 0.8426], ["O", 0.1704, 0.9397, 0.8706], ["Al", 0.1272, 0.3052, 0.8065], ["Ca", 0.0366, 0.9816, 0.9242], ["O", 0.8387, 0.9892, 0.8855], ["O", 0.9603, 0.6084, 0.7036], ["O", 0.1414, 0.7763, 0.6757], ["Al", 0.2025, 0.6155, 0.5657], ["O", 0.0024, 0.8073, 0.7589], ["Al", 0.4898, 0.6575, 0.8398], ["Ca", 0.7423, 0.9991, 0.6767], ["O", 0.9747, 0.728, 0.4988], ["O", 0.4743, 0.9593, 0.773], ["Ca", 0.6702, 0.3111, 0.8383], ["O", 0.9592, 0.8896, 0.5791], ["Al", 0.4721, 0.1334, 0.8586], ["Ca", 0.3207, 0.8007, 0.4988], ["O", 0.9805, 0.8083, 0.8817], ["Al", 0.7202, 0.336, 0.9381], ["O", 0.4663, 0.8371, 0.5433], ["O", 0.4502, 0.2896, 0.8475], ["O", 0.7215, 0.2926, 0.7407], ["Al", 0.837, 0.3092, 0.6341], ["O", 0.9646, 0.3224, 0.6027], ["O", 0.8139, 0.8255, 0.8168], ["O", 0.2277, 0.9004, 0.7925], ["O", 0.3003, 0.2131, 0.4763], ["Ca", 0.9809, 0.7685, 0.6326], ["Ca", 0.1975, 0.956, 0.6693], ["O", 0.1297, 0.4902, 0.5818], ["O", 0.4038, 0.369, 0.5363], ["O", 0.986, 0.9529, 0.4586], ["O", 0.7785, 0.6688, 0.9107], ["O", 0.4965, 0.4312, 0.6136], ["Ca", 0.4255, 0.1376, 0.7491], ["Al", 0.3819, 0.9111, 0.8096], ["Al", 0.9192, 0.7102, 0.9165], ["O", 0.8698, 0.4026, 0.4332], ["Al", 0.1085, 0.653, 0.7044], ["Ca", 0.5282, 0.2435, 0.4768], ["O", 0.4056, 0.5267, 0.8298], ["Ca", 0.6561, 0.8911, 0.7762], ["Al", 0.662, 0.2379, 0.6968], ["O", 0.9552, 0.8039, 0.9582], ["Al", 0.4484, 0.4787, 0.5674], ["O", 0.897, 0.4616, 0.5371], ["O", 0.4669, 0.4036, 0.4453], ["O", 0.1817, 0.5419, 0.6792], ["O", 0.6519, 0.4426, 0.7963], ["O", 0.5971, 0.6731, 0.9865], ["O", 0.3769, 0.871, 0.4335], ["O", 0.1634, 0.1986, 0.6346], ["O", 0.6341, 0.0171, 0.9708], ["Ca", 0.6186, 0.9854, 0.5211], ["O", 0.0357, 0.541, 0.4566], ["Al", 0.7576, 0.1072, 0.87], ["O", 0.6673, 0.4829, 0.9545], ["O", 0.7475, 0.621, 0.6631], ["O", 0.7357, 0.4141, 0.8918], ["Ca", 0.8818, 0.4281, 0.7421], ["O", 0.4739, 0.0939, 0.9094], ["Ca", 0.0125, 0.54, 0.8391], ["O", 0.1486, 0.1527, 0.807], ["O", 0.4002, 0.853, 0.9811], ["Ca", 0.8418, 0.2707, 0.5461], ["O", 0.0185, 0.5909, 0.9095], ["Ca", 0.361, 0.9998, 0.5761], ["Al", 0.1009, 0.6605, 0.4808], ["Ca", 0.8459, 0.5661, 0.4882], ["O", 0.4164, 0.1402, 0.625], ["O", 0.1282, 0.1201, 0.4339], ["Al", 0.1193, 0.1346, 0.5895], ["Al", 0.1509, 0.0106, 0.8238], ["O", 0.562, 0.5782, 0.5513], ["O", 0.7865, 0.7672, 0.4559], ["O", 0.2076, 0.6397, 0.5158], ["Al", 0.5421, 0.8379, 0.6483], ["O", 0.8817, 0.398, 0.6737], ["Al", 0.6074, 0.4065, 0.745], ["Al", 0.6941, 0.5843, 0.7881], ["O", 0.3673, 0.0358, 0.8407], ["O", 0.6176, 0.8133, 0.6921], ["O", 0.5655, 0.1139, 0.6993], ["Ca", 0.1243, 0.0782, 0.5015], ["Al", 0.8759, 0.0033, 0.5572], ["Al", 0.5948, 0.1257, 0.9372], ["O", 0.603, 0.6914, 0.8064], ["Ca", 0.6065, 0.1865, 0.6011], ["O", 0.8161, 0.9332, 0.5153], ["O", 0.6677, 0.5598, 0.7364], ["O", 0.0045, 0.3273, 0.7755], ["O", 0.5437, 0.5931, 0.886], ["Al", 0.8818, 0.5487, 0.6647], ["O", 0.7575, 0.1945, 0.6582], ["Al", 0.9764, 0.4691, 0.5803], ["Ca", 0.674, 0.5397, 0.6068], ["O", 0.7329, 0.3463, 0.5978], ["Al", 0.1135, 0.8783, 0.5705], ["O", 0.9236, 0.5704, 0.6157], ["O", 0.0848, 0.3681, 0.8524], ["Al", 0.3458, 0.2314, 0.5302], ["Ca", 0.9534, 0.2937, 0.8907], ["Al", 0.306, 0.2042, 0.6548], ["Al", 0.8935, 0.8481, 0.4825], ["Al", 0.145, 0.7711, 0.7798], ["Ca", 0.2987, 0.4867, 0.7304], ["Al", 0.488, 0.7049, 0.5688], ["O", 0.3284, 0.0966, 0.6922], ["O", 0.1962, 0.9181, 0.5288], ["O", 0.9985, 0.9819, 0.8205], ["O", 0.8541, 0.3381, 0.9653], ["O", 0.5879, 0.2606, 0.9638], ["Al", 0.8797, 0.736, 0.7823], ["Ca", 0.1298, 0.3958, 0.6429], ["Al", 0.1523, 0.6206, 0.9334], ["O", 0.6342, 0.6029, 0.4336], ["Ca", 0.3959, 0.4573, 0.8924], ["O", 0.1098, 0.7087, 0.8254], ["Al", 0.133, 0.7885, 0.8683], ["O", 0.3557, 0.6095, 0.5785], ["Ca", 0.3501, 0.9149, 0.9009], ["O", 0.1894, 0.6597, 0.7487], ["O", 0.5468, 0.0388, 0.459], ["O", 0.4692, 0.1336, 0.5356], ["Al", 0.4594, 0.4313, 0.6636], ["O", 0.0155, 0.1733, 0.9444], ["O", 0.2217, 0.984, 0.9514], ["O", 0.7892, 0.7622, 0.74], ["O", 0.1671, 0.9884, 0.6035], ["O", 0.3944, 0.8928, 0.6558], ["O", 0.1539, 0.7422, 0.5904], ["O", 0.4295, 0.5643, 0.6859], ["O", 0.9136, 0.8972, 0.6767], ["O", 0.226, 0.1699, 0.5534], ["O", 0.3872, 0.373, 0.981], ["Ca", 0.9234, 0.1406, 0.7851], ["O", 0.7497, 0.0923, 0.5656], ["Al", 0.464, 0.0426, 0.6643], ["O", 0.2529, 0.5045, 0.942], ["O", 0.5441, 0.724, 0.6153], ["O", 0.6213, 0.1078, 0.845], ["Al", 0.8979, 0.8796, 0.7262], ["O", 0.8543, 0.589, 0.7946], ["O", 0.5772, 0.3668, 0.6904], ["Al", 0.6804, 0.5577, 0.9061], ["O", 0.1879, 0.7429, 0.4484], ["O", 0.2181, 0.731, 0.9061], ["Al", 0.9005, 0.9025, 0.8489], ["O", 0.7196, 0.1883, 0.9138], ["O", 0.8434, 0.2069, 0.8437], ["O", 0.5878, 0.9818, 0.634], ["Ca", 0.3126, 0.6799, 0.6508], ["Al", 0.3985, 0.3865, 0.8072], ["O", 0.2552, 0.3735, 0.7894], ["O", 0.8211, 0.0016, 0.7441], ["O", 0.4674, 0.3528, 0.7617], ["O", 0.1246, 0.6447, 0.9842], ["O", 0.9955, 0.1126, 0.5548], ["Al", 0.6926, 0.6849, 0.7053], ["O", 0.3277, 0.3465, 0.6703]]}, "definitions": "The barrier for holes is the channel's valence edge less the insulator's, and that for electrons is the insulator's conduction edge less the channel's. By our own rule, the glass's valence edge passes over one filled level for every 20 anions, which in oxides usually puts it 0.2 to 0.7 eV under the highest, and with nitrogen can put it further. Its conduction edge passes over up to as many empty levels that are spread over fewer than ten atoms.", "run_times": ["r²SCAN and HSE06 on the channel's crystal in our DFT code (8 atoms): 44 s on 16 vCPUs (Intel Xeon).", "melt, quench and vibrations of the glass with PET-MAD, 6 runs (115 atoms): 2,714 to 8,484 s each on 4 vCPUs (AMD EPYC).", "r²SCAN relaxation of the glass in our DFT code, 6 runs (115 atoms): 103 to 380 s each on 16 vCPUs (AMD EPYC, Intel Xeon).", "levels of the glass in our DFT code, once with HSE06 and twice with dielectric-dependent PBE0, 6 runs (115 atoms): 197 to 491 s each on 16 vCPUs (AMD EPYC, Intel Xeon).", "melt and quench of the insulator on the channel with PET-MAD, 10 runs (249 atoms): 750 to 1,465 s each on 16 vCPUs (AMD EPYC, Intel Xeon).", "r²SCAN relaxation of the stack in our DFT code, 10 runs (249 atoms): 299 to 628 s each on 16 vCPUs (AMD EPYC, Intel Xeon)."]}